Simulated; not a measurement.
{"formula": "Cu2As2O7", "space_group": "C2/m", "property": "electric field gradients and quadrupole couplings", "method": {"name": "r²SCAN+U (U = 3 eV on Cu)", "program": "dft", "known_error": "In our tests on 74 crystals, none a known magnet or with a U, 83 quadrupole couplings lay typically 10% from the measured ones, but small ones can be far off, and in four salts with nearly degenerate d orbitals Fe's Mössbauer splittings were mostly 1.6 to 3 times too large."}, "notes": ["The gradients are for atoms at rest. Vzz is the tensor's principal value of largest size. A coupling is the size of eQVzz/h, for the isotope's tabulated quadrupole moment Q (Stone, IAEA, INDC(NDS)-0833, 2021). A site's number counts its element's sites in the structure's order.", "The gradients are those of the magnetic state, whose order, uneven filling of the orbitals or slight distortion can give a site a gradient or an asymmetry that the structure's symmetry forbids. Where it makes a site's atoms differ, the largest is given. An NQR line leaves out the hyperfine field of that order, which would split it.", "The remaining notes are on the crystal's structure and ground state.", "A crystal with this formula and space group has been made, but this one began from another, predicted structure, and needn't have the same arrangement of atoms.", "In our tests on ten oxides and oxychlorides of divalent Cu, the gap in r²SCAN with a U missed measured ones by 0.4 eV on average, and was from 1.0 too narrow to 0.4 too wide.", "r²SCAN+U can choose the wrong magnetic order, or give one to a crystal that really has none."], "caution": "The crystal's structure or ground state is in some doubt; see the notes after the results.", "values": {"sites": {"Cu": {"Vzz_1e21_V_per_m2": 23.2, "asymmetry": 0.15, "Vzz_axis": "towards a neighbouring O", "isotope": "63Cu", "quadrupole_coupling_size_MHz": 124, "highest_NQR_line_MHz": 62.1}, "As": {"Vzz_1e21_V_per_m2": 14.9, "asymmetry": 0.07, "isotope": "75As", "quadrupole_coupling_size_MHz": 112, "highest_NQR_line_MHz": 56.2}, "O1": {"Vzz_1e21_V_per_m2": 18.1, "asymmetry": 0.02, "isotope": "17O", "quadrupole_coupling_size_MHz": 11.2, "highest_NQR_line_MHz": 3.36}, "O2": {"Vzz_1e21_V_per_m2": 13.0, "asymmetry": 0.07, "isotope": "17O", "quadrupole_coupling_size_MHz": 8.07, "highest_NQR_line_MHz": 2.42}, "O3": {"Vzz_1e21_V_per_m2": 13.4, "asymmetry": 0.56, "isotope": "17O", "quadrupole_coupling_size_MHz": 8.31, "highest_NQR_line_MHz": 2.36}}}, "structure": {"cell": {"a": 6.167, "b": 8.682, "c": 4.834, "beta": 96.44}, "sites": [["Cu", "4g", 0, 0.3101, 0], ["As", "4i", 0.2567, 0, 0.3959], ["O", "2c", 0, 0, 0.5], ["O", "4i", 0.4038, 0, 0.7173], ["O", "8j", 0.2496, 0.1675, 0.2138]], "relaxed_in": "r²SCAN+U (U = 3 eV on Cu)", "starting_structure": "a calculated one from the Alexandria database"}, "ground_state": {"method": "r²SCAN+U", "program": "dft", "energy_above_hull_meV_per_atom": 55, "magnetic_order": "antiferromagnetic"}, "notes_on_the_results": {"notes": ["By Löwdin's projections, Cu's d orbitals hold 9.22 electrons, and dxy + dx²−y² − (dxz + dyz)/2 − dz² is +0.72, with z along the axis of Vzz. These counts move charge from anions to cations, so they compare only between sites with like neighbours, and to about 0.03 electron. A positive imbalance makes Vzz more positive, but uneven p orbitals, which aren't counted, often outweigh it.", "The remaining notes are on the crystal's structure and ground state.", "Started from a learned potential's guess instead, DFT relaxes the crystal into another form, with space group C2/m and 12.26 Å³ per atom, which is 41 meV per atom lower.", "Another structure of this formula, a measured one (COD 4505377) in space group C2/c, lies 52 meV per atom below the crystal.", "The electrons with a U may settle in several states, and this is the lowest that a search found in this cell."]}, "run_times": {"this_property": ["r²SCAN+U single point with electric field gradients (11 atoms, 288 k-points, spin-polarised): 33 s on 16 vCPUs (AMD EPYC).", "r²SCAN+U single point (11 atoms, 288 k-points, spin-polarised): 34 s on 16 vCPUs (AMD EPYC).", "Together these used 18 vCPU-minutes."]}}